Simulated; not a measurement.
{"formula": "NaTlSiF6", "space_group": "P312", "property": "spin–orbit splittings at the band edges", "method": {"name": "r²SCAN with spin–orbit coupling", "program": "dft", "known_error": "In our tests on 11 semiconductors with no atom heavier than tellurium, r²SCAN's split-off energies were typically 5% under the measured ones (in Carrier and Wei, arXiv:cond-mat/0403409), while its gaps are usually too narrow, and its spin splittings have had only one test against measurement (Sakano et al., arXiv:1205.3005)."}, "notes": ["The bands, and so the gap, were made self-consistent with spin–orbit coupling, with no atom moved.", "Coordinates of k are in the reciprocal axes of the conventional cell.", "The remaining notes are on the crystal's structure and ground state.", "Without spin–orbit coupling, the gap in r²SCAN of a halide of Tl or Pb is typically about 10% too narrow.", "With spin–orbit coupling a gap in r²SCAN is usually too narrow, so it needn't be nearer the real one than the gap without."], "structure": {"cell": {"a": 5.492, "c": 5.633}, "sites": [["Na", "1a", 0, 0, 0], ["Tl", "1d", "1/3", "2/3", 0.5], ["Si", "1e", "2/3", "1/3", 0], ["F", "6l", 0.4097, 0.084, 0.8268]], "relaxed_in": "r²SCAN", "starting_structure": "a calculated one from the Alexandria database"}, "values": {"r²SCAN_gap_without_the_coupling_eV": 5.96, "r²SCAN_gap_with_the_coupling_eV": 5.64, "valence_top_at": "near k = (0.33, 0.33, 0.17)", "conduction_bottom_at": "near k = (0.5, 0, 0.02)", "valence_spin_splitting_meV": 4, "conduction_spin_splitting_meV": 5, "conduction_spin_splitting_coefficient_α_eV_Å": 0.11}, "ground_state": {"method": "r²SCAN", "program": "dft", "energy_above_hull_meV_per_atom": 29, "magnetic_order": "none"}, "notes_on_the_results": {"notes": ["Without the coupling, neither edge is a threefold level that lies clear of the other bands, so no split-off energy is given.", "Spins at the valence edge: the band's two branches lie 3.6 meV apart. The edge is a valley away from the k-points at which time reversal makes them meet, so it has no linear coefficient.", "Spins at the conduction edge: the band's two branches lie 5.1 meV apart. The edge lies 0.023 Å⁻¹ from M, where time reversal makes them meet, and 1.3 meV lower than the band there. Near M they part by 2αk, with a linear coefficient α of 0.11 eV Å roughly along [0 0 1], under 0.05 roughly along [0 1 0], and next to nothing at right angles to both. The spins turn the opposite way to k as k goes round the point, in Dresselhaus's pattern. Their component along any one axis makes up at most 83% of their squared length, with each direction of k weighted by its splitting squared. The points that are equivalent to it, or nearly, have other axes, and over them all the share is 42%. Rashba's pattern makes up 5% of the spins' squared length, with the same weights."]}, "run_times": {"this_property": ["r²SCAN+SOC single point with band energies (9 atoms, 81 k-points, with a search for the band edges over many further k-points): 23 s on 16 vCPUs (Intel Xeon)."]}}